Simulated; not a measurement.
{"formula": "VCr3Rh12", "space_group": "P4/mmm", "property": "magnetic ground state among collinear orders", "method": {"name": "r²SCAN", "program": "dft", "known_error": "On metals of V to Ni other than oxides and halides in our tests, it told rightly whether a magnet has a net moment or is an antiferromagnet in 82 of 96, made strong magnets' net moments 14% too large on average, and gave moments to 13 of 22 that have no magnetic order. Its competing phases and elements may have used any of our builds. Put on one zero, their energies agreed within 0.13 meV per atom in nine of ten, but about one magnetic run in fifty ended in another state."}, "notes": ["The moments are spins alone, and a site's is that within a sphere whose radius is about 0.4 of its atom's shortest bond.", "A label such as Cr1 counts that element's sites, in the structure's order.", "r²SCAN puts the magnetic metals Cr, Fe and Co too low in energy beside many of their compounds, so one that has been made can seem unstable, most of all where that element is among its competing phases.", "Plain r²SCAN's moments in the antiferromagnetic metals that we tested were about right where the measured ones are large, but 1 to 2 μB too high where those are about 2 μB or less. Plain r²SCAN also gives moments, small or large, to many metals that have no magnetic order."], "caution": "Some of these results are doubtful; see the notes after them.", "structure": {"cell": {"a": 3.786, "c": 15.14}, "sites": [["V", "1a", 0, 0, 0], ["Cr", "1b", 0, 0, 0.5], ["Cr", "2g", 0, 0, 0.2511], ["Rh", "1c", 0.5, 0.5, 0], ["Rh", "1d", 0.5, 0.5, 0.5], ["Rh", "2h", 0.5, 0.5, 0.2492], ["Rh", "4i", 0, 0.5, 0.1227], ["Rh", "4i", 0, 0.5, 0.3744]], "relaxed_in": "r²SCAN", "starting_structure": "a calculated one from the Alexandria database"}, "values": {"magnetic_order": "antiferromagnetic", "kind_of_order_is_decided_in_this_method": true, "net_moment_μB_per_formula_unit": 0.0, "site_moments_μB": {"V": [0.69, -0.69], "Cr1": [2.88, -2.88], "Cr2": [2.81, -2.81]}, "list_of_orders": [{"order": "the ground state's order (spins opposed in all of the Cr1–Cr2 pairs at 3.76 Å, all of the Cr1–Cr1 pairs at 3.78 Å and none of the Cr2–Cr2 pairs at 7.61 Å)", "energy_meV_per_magnetic_atom": -16.3}, {"order": "spins opposed in all of the Cr1–Cr2 pairs at 3.76 Å, all of the Cr1–Cr1 pairs at 3.78 Å and all of the Cr2–Cr2 pairs at 7.61 Å", "energy_meV_per_magnetic_atom": -5.3}, {"order": "parallel spins", "energy_meV_per_magnetic_atom": 0}]}, "ground_state": {"method": "r²SCAN", "program": "dft", "energy_above_hull_meV_per_atom": 8}, "notes_on_the_results": {"notes": ["By their coarse meshes of k-points, the list's energies can be several meV off.", "Spins are opposed in all of the Cr1–Cr2 pairs at 3.77 Å and in all of the Cr1–Cr1 pairs at 3.79 Å.", "This is the lowest state found from 15 collinear starts. The list's distances and energies, per V or Cr atom, are from rougher runs with fewer k-points, on the structure relaxed from parallel spins. With the two compared states relaxed and with the full k-points, this state lies 11.6 meV per V or Cr atom below parallel spins. The list leaves out further states, from +3.0 up."]}}